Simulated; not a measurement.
{"formula": "CaAu5", "space_group": "F-43m", "property": "relaxed structure and formation energy", "method": {"name": "r²SCAN", "program": "our DFT code", "known_error": "On alloys and other crystals with few anions or none in our tests, it missed measured formation enthalpies by 0.05 eV per atom and volumes by 1.5% on average."}, "notes": ["A learned potential took the relaxation's first steps, and DFT finished it. No distortion of lower symmetry was looked for, except any that an order of spins or orbitals brings, so the crystal may be unstable against one.", "The values with spin–orbit coupling rest on a further run, with no atom moved. All the others leave it out.", "The hull is built from a list of measured and predicted phases of these elements, in the same method. Most of those were relaxed by a learned potential and then loosely by DFT, which in a few left the potential's cell as it was.", "In our tests the cohesive energies of 22 transition metals missed by 0.4 eV per atom on average, and a compound carries its elements' errors in proportion.", "The states at the Fermi level are averaged over about 0.1 eV.", "A label such as Au1 counts that element's sites, in the structure's order.", "The formation energy is relative to fcc Ca and fcc Au."], "structure": {"cell": {"a": 7.794}, "sites": [["Ca", "4a", 0, 0, 0], ["Au", "4c", 0.25, 0.25, 0.25], ["Au", "16e", 0.6247, 0.6247, 0.6247]], "relaxed_in": "r²SCAN", "before_relaxation": {"source": "a calculated one from the Materials Project", "space_group": "F-43m", "cell": {"a": 7.8}, "sites": [["Ca", "4a", 0, 0, 0], ["Au", "4c", 0.25, 0.25, 0.25], ["Au", "16e", 0.6248, 0.6248, 0.6248]]}}, "values": {"formation_energy_eV_per_atom": -0.442, "energy_above_hull_meV_per_atom": 1, "cohesive_energy_eV_per_atom": 3.64, "band_gap_eV": 0.0, "states_at_fermi_level_per_eV_per_atom": 0.25, "unenhanced_sommerfeld_coefficient_mJ_per_K2_per_mol_of_atoms": 0.58, "density_g_per_cm3": 14.38, "volume_Å3_per_atom": 19.73, "magnetic_order": "none", "formation_energy_with_spin_orbit_eV_per_atom": -0.443, "band_gap_with_spin_orbit_eV": 0.0, "states_at_fermi_level_with_spin_orbit_per_eV_per_atom": 0.28, "dimensions_of_bonding": 3, "is_polar": false, "nearest_neighbours_Å": {"Au–Au": 2.75, "Ca–Au": 3.23}, "neighbours": {"Ca": "16 Au (12 at 3.23 and 4 at 3.37 Å)", "Au1": "12 Au at 3.23 Å and 4 Ca at 3.37 Å", "Au2": "9 Au (3 at 2.75, 3 at 2.76 and 3 at 3.23 Å) and 3 Ca at 3.23 Å [icosahedron]"}, "lowest_mixture_of_other_formulas": [{"formula": "CaAu6", "space_group": "C2/c", "share_of_atoms": 0.7, "formation_energy_eV_per_atom": -0.388, "structure_is_from": "OQMD"}, {"formula": "Ca2Au7", "space_group": "Cmcm", "share_of_atoms": 0.3, "formation_energy_eV_per_atom": -0.571, "structure_is_by_analogy": true}], "energy_above_that_mixture_meV_per_atom": 1}, "measured": ["Measured at an unlisted temperature: a = 7.747 Å (Journal of the Less-Common Metals, 1964; COD 1510549). The relaxed volume is 1.8% larger. Only the cell is compared, since that entry's coordinates are uncertain.", "Measured: band gap 0 eV (AuBe5 type, a metal, no gap)."], "notes_on_the_results": {"notes": ["Only estimates put some other structures of this formula higher, so one may still be lower. They rest partly on a stored DFT result in VASP's r²SCAN+rVV10, shifted by a fit to the scale of our DFT code's r²SCAN, and partly on a structure that a learned potential relaxed, and DFT didn't. The nearest are in space groups P6/mmm and R32, and are estimated to lie about 20 and 90 meV per atom higher.", "The relaxed crystal is itself among the listed phases, one from the Materials Project, and the Materials Project or the COD lists a sample in its space group.", "No lower state came from starting with parallel spins."]}, "run_times": {"relaxation_and_ground_state": ["Our DFT code, r²SCAN single point, 5 runs (6 atoms): from 2 s (7×7×7 k-mesh, light settings) to 19 s (7×7×7 k-mesh, spin-polarised, light settings) on 4 vCPUs, summing to 54 s.", "Our DFT code, r²SCAN relaxation (6 atoms, 7×7×7 k-mesh, 4 steps): 35 s on 4 vCPUs (Intel Xeon).", "Our DFT code, r²SCAN single point with band energies (6 atoms, 7×7×7 k-mesh, bands at 72 k-points): 15 s on 4 vCPUs (Intel Xeon).", "Our DFT code, r²SCAN single point with density of states (6 atoms, 6×6×6 k-mesh, 12×12×12 k-mesh for the density of states): 17 s on 4 vCPUs (AMD EPYC).", "Our DFT code, r²SCAN+SOC single point with density of states (6 atoms, 6×6×6 k-mesh, 12×12×12 k-mesh for the density of states): 25 s on 16 vCPUs (AMD EPYC).", "Together these used 15 vCPU-minutes."]}}